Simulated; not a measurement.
{"film": "amorphous Ga–Zn oxide (Ga:Zn = 5:1)", "defect": "an oxygen vacancy", "series": "Oxygen vacancies in amorphous Ga–Zn oxide (Ga:Zn = 5:1), from site to site", "method": "Plane-wave PAW DFT in our DFT code, at the one k-point (¼, ¼, ¼) and at the film's own fixed lattice. r²SCAN found the structures, with the middle of a smooth cutoff at 330 eV in the searches and then at 540 eV. HSE06, DD-PBE0 and HISS are single points at those structures, at 510 eV. DD-PBE0 has 1/ε∞ = 0.309 of exact exchange, by the film's calculated ε∞, and HISS is a double range-separated hybrid. An even number of electrons was relaxed without spin, and then tested for a lower magnetic state in r²SCAN, but in the hybrids only at saddles with a narrow gap. \"HSE06, relaxed\" is no single point, but has each structure converged again in HSE06. At each charge DFT relaxed starting structures about the site, and for a full shell that stayed there a learned potential proposed more. The lowest form at the site was taken, which needn't be the lowest in the cell. Where hops were searched, it then settled, step by step, into any lower minimum that it reaches with its electrons kept, either over less than 0.2 eV or, if that minimum is no hop away, by a way no higher than its lowest hop. Values are for the settled form unless they say otherwise. A vacancy lies at that O site of the perfect film which is left over when all O are matched to those by the least movement, so it can move while trapped electrons stay on some of the same metals. An ionised one often settles at another site, and its main level then includes that move. Annealing, which wasn't done, would let an ionised one find lower sites and the glass close up further about it, and so raise its levels. A formation energy has the Fermi level at the conduction edge, counts O from ½O₂ and H from ½H₂ at rest, and has Kumagai and Oba's correction for a charge's images. A level (q/q′) is the Fermi level at which those charges tie. Levels are counted from the same method's conduction edge in the perfect cell, with its atoms at rest, so a negative one is in the gap and a positive one in the band. That edge is at Γ, from a 2×2×2 mesh. Electrons that spread over more than a quarter of the atoms are the band's, and give no value. Atoms' shares and charges, lengths and harmonic wavenumbers are r²SCAN's. A free energy adds the ideal gas and three modes for each atom that comes or goes, and no other change in the film's vibrations or edges. To see whether the glass itself had relaxed, each full shell's form was undone, with any missing O put back in the best of up to 25 holes. A form one hop away wasn't, and may include such a gain. It's the end of one of the lowest few hops, and others may end lower. In, Ga and Zn count as bonded to O within 2.65, 2.35 and 2.5 Å, and to H within 2.45, 2.2 and 2.25. A bond to O is broken or made if it passes that by 0.15 Å on both sides. Coordinates are in Å from the O, the vacant site, the H or the middle of two H.", "film's_making": "The film is modelled by 8 cubic, periodic and stoichiometric cells of 174 atoms, with no surface and no hydrogen of their own. A learned potential cooled each from a melt, at 10 K/ps from 1,900 to 700 K, at no pressure. r²SCAN relaxed the cells to zero pressure, though a cube keeps a shear stress of about 1 GPa, and aged them: it put a vacancy (neutral, and +2) or a proton at each O, or a hydride beside each metal atom, relaxed, undid that and relaxed again, and kept any form that was over 0.04 eV lower with no O–O or metal–metal bond. A wider search can still find lower ones. A sputtered or ALD film isn't made so, and its structure may differ.", "known_errors": "At 34 sites r²SCAN's search was repeated with twice the effort and another seed. Of their 60 forms, 49 kept their energy within 0.05 eV. Seven came out lower, by up to 0.4 eV (about 30% of r²SCAN's gap), and four higher, by up to 0.75. Forms in five compositions were relaxed again in cells eight times as large, in r²SCAN at the lower cutoff and with no new search. Some bare vacancies then gave their electrons to the band, and fell by 0.4 to 1.5 eV (30% of r²SCAN's gap or more), so the small cell can hold forms that a film wouldn't. They were all three neutral ones whose filled level lay within 0.3 eV of the conduction edge, three of 13 from there to 0.7, and seven of nine at +1 within 0.6, but none of 13 deeper forms. With electrons kept at the defect, 39 levels moved by 0.05 eV (root mean square; 4% of that gap), and 81 formation energies by 0.06, but 20 others, in which more than five atoms move over 0.5 Å, by 0.18 (15%). At the same structures, 16 r²SCAN levels differed in VASP by 0.04 eV, and 40 formation energies by 0.07 (root mean squares; 3 and 5% of the gap). From each method's conduction edge, 29 levels lay on average 0.57 eV higher in r²SCAN than in the RPA with G₀W₀'s edge, and 0.40 higher in HSE06 (19 and 14% of G₀W₀'s gap). DD-PBE0's and HISS's differed from the RPA's by 2 and 5% of it (root mean squares), though their gaps are 17% wider. Where the ionised vacancy barely stays at its site, how far it settles depends on the search. ", "lab_check": "We found no measured thermodynamic level or formation energy of this defect in an amorphous film, so those and their trends with composition are unchecked. In crystalline ZnO, each method makes the vacancy deep, with no stable +1 charge, as is observed. Its filled level's depth there was 32% (1.0 eV) less than its absorption peak's energy in HSE06, which misses our bar of 0.8 eV, and 9 to 11% less in DD-PBE0 and HISS. With no bar set, 53 neutral vacancies' filled levels in amorphous InGaZnO₄ were compared with the mean optical depths of states in two sorts of transistor, which were put down to vacancies only by comparison with DFT. On average HSE06's were 17 and 31% too shallow, DD-PBE0's 36 and 13% too deep, and HISS's within 15%. HSE06's gap of amorphous InGaZnO₄ is 21% under measured ones, and DD-PBE0's and HISS's are 8 to 9% over.", "cell": {"atoms": "Ga60 Zn12 O102", "side_Å": 12.77, "film's_density_g/cm³": 5.2}, "site": "cell 1, site 136 (Ga3), an O that was chosen at random, apart from its cell's others", "that_O_in_the_perfect_film": {"its_metals_(and_how_many_O_each_has)": "Ga at 1.83 Å (4 O), Ga at 1.86 Å (4 O), Ga at 1.93 Å (5 O)", "Bader_charge_e": -1.3, "electron's_potential_energy_over_the_mean_at_O_eV": -0.29, "atoms_within_3.5_Å_xyz": "O 0.00 0.00 0.00; Ga -1.16 1.40 0.20; Ga 1.69 0.25 -0.74; Ga -0.45 -1.74 0.70; O 1.21 -1.84 1.67; O -0.35 2.15 1.75; O 0.24 -2.68 -0.77; O 2.61 0.77 0.89; O -2.37 -1.68 -0.19; O 0.16 0.28 -2.89; O -1.75 -0.53 2.38; O 1.90 1.79 -1.79; O -2.94 1.07 0.57; O -1.40 2.67 -1.03; Ga 1.64 1.92 2.01; O 2.95 -0.80 -1.50; Zn -1.37 -2.53 -1.83; Ga -0.87 0.95 3.20; O 0.99 0.61 3.28"}, "cell's_gap_eV": {"r²SCAN": 2.16, "HSE06": 3.38, "DD-PBE0": 4.69, "HISS": 4.34, "HSE06, relaxed": 3.43}, "calculated_static_permittivity_in_the_correction": 11.0, "charges": [{"charge": "+2", "starting_structures": "30, of which 11 went to another place or bonding", "has_settled_at_another_O_site": {"its_metals_(and_how_many_O_each_has)": "Ga at 1.88 Å (5 O), Zn at 1.89 Å (4 O), Zn at 1.93 Å (4 O)", "Bader_charge_e": -1.32, "electron's_potential_energy_over_the_mean_at_O_eV": 0.85}, "from_the_chosen_site_Å": 2.8, "film's_change": {"furthest_move": "O by 2.60 Å", "move_over_0.5_Å": "3 O, 3 Zn and 1 Ga", "bonds_broken": "2 Ga–O and 4 Zn–O", "bonds_made": "5 Ga–O and 3 Zn–O"}, "atoms_within_3.5_Å_xyz": "Ga -0.88 1.20 1.80; O -0.25 2.51 0.59; O 0.95 0.90 2.36; O -2.33 -1.47 -0.49; O -2.56 0.96 0.65; Zn -2.57 0.20 -1.29; Zn 1.96 -2.01 -0.66; O -1.49 -0.45 2.47; Ga 1.86 -0.67 2.18; O 0.36 -2.81 -1.21; O 2.97 -0.89 0.69; Ga -2.77 -1.15 1.30; O 2.64 1.82 -0.72; Ga 1.55 2.90 0.26; O -1.52 0.64 -2.86; Ga -1.48 -2.80 -1.37; O 0.79 -2.14 2.60", "formation_energy_eV": {"r²SCAN": 3.69, "HSE06": 4.01, "DD-PBE0": 5.16, "HISS": 5.09, "HSE06, relaxed": 4.06}, "of_which_the_images'_correction_in_r²SCAN_eV": 0.5, "formation_energy_at_the_chosen_site,_before_it_settles_eV": {"r²SCAN": 5.91, "HSE06": 6.26, "DD-PBE0": 7.45, "HISS": 7.46, "HSE06, relaxed": 6.3}}, {"charge": "+1", "starting_structures": "4, of which 1 gave electrons to the conduction band", "trapped_electrons": {"of_the_highest_filled_level": "Ga with 3 O has 36% (and gains 0.54 e), Ga with 4 O has 6% (and gains 0.06 e)", "closest_of_those_metals": "Ga–Ga at 3.14 Å, against 3.22 in the perfect film"}, "film's_change": {"furthest_move": "O by 1.36 Å", "move_over_0.5_Å": "1 O", "bonds_broken": "3 Ga–O and 1 Zn–O", "bonds_made": "2 Ga–O"}, "trapped_electrons'_Kohn–Sham_level_eV": {"r²SCAN": -0.97, "HSE06": -1.58, "DD-PBE0": -2.72, "HISS": -2.21, "HSE06, relaxed": -1.55}, "formation_energy_eV": {"r²SCAN": 5.43, "HSE06": 5.54, "DD-PBE0": 6.19, "HISS": 6.29, "HSE06, relaxed": 5.55}, "of_which_the_images'_correction_in_r²SCAN_eV": 0.12}, {"charge": "0", "starting_structures": "28", "trapped_electrons": {"in_a_bond_whose_level_is_mixed_with_r²SCAN's_highest_valence_state,_or_lies_under_it": "Ga with 3 O (and gains 0.58 e), Ga with 3 O (and gains 0.65 e)", "closest_of_those_metals": "Ga–Ga at 2.58 Å, against 3.22 in the perfect film"}, "film's_change": {"furthest_move": "Ga by 1.12 Å", "move_over_0.5_Å": "2 Ga and 1 O", "bonds_broken": "3 Ga–O", "bonds_made": "3 Ga–O"}, "atoms_within_3.5_Å_xyz": "Ga 0.81 -0.34 -1.15; Ga -0.94 1.18 -0.01; Ga -0.65 -1.83 0.91; O 0.16 -2.22 -0.91; O -0.25 1.99 1.61; O 1.10 -1.85 1.66; O -2.33 -1.72 -0.06; O -1.64 -0.64 2.33; O 2.67 0.76 0.94; O 0.23 0.22 -2.95; O -2.78 1.03 0.53; O 2.58 -0.82 -1.38; O -1.36 2.65 -1.02; Ga 1.72 1.88 1.96; Ga -0.80 0.91 3.12; O 2.12 1.82 -2.07", "trapped_electrons'_Kohn–Sham_level_eV": {"HSE06": -2.77, "DD-PBE0": -3.95, "HISS": -3.49, "HSE06, relaxed": -2.78}, "formation_energy_eV": {"r²SCAN": 4.19, "HSE06": 4.04, "DD-PBE0": 4.21, "HISS": 4.58, "HSE06, relaxed": 4.04}, "a_lower_form_one_hop_away": {"hop": "the vacancy moves", "barrier_in_r²SCAN_eV": 2.2, "formation_energy_eV": {"r²SCAN": 2.91, "HSE06": 2.75, "DD-PBE0": 2.87, "HISS": 3.16, "HSE06, relaxed": 2.75}}}], "level_(+2/0)_from_the_conduction_edge_eV": {"r²SCAN": 0.25, "HSE06": 0.01, "DD-PBE0": -0.47, "HISS": -0.25, "HSE06, relaxed": -0.01}, "that_level_with_the_lower_forms_one_hop_away_eV": {"r²SCAN": -0.39, "HSE06": -0.63, "DD-PBE0": -1.14, "HISS": -0.96, "HSE06, relaxed": -0.65}, "stable_charge_at_the_conduction_edge,_before_any_hop": {"r²SCAN": "+2", "HSE06": "+2", "DD-PBE0": "0", "HISS": "0", "HSE06, relaxed": "0"}, "those_methods_agree_on_it": false, "levels_with_every_charge_at_the_chosen_site_eV": {"(+2/0)": {"r²SCAN": -0.86, "HSE06": -1.11, "DD-PBE0": -1.62, "HISS": -1.44, "HSE06, relaxed": -1.13}, "(+2/+1)": {"r²SCAN": -0.48, "HSE06": -0.71, "DD-PBE0": -1.26, "HISS": -1.17, "HSE06, relaxed": -0.75}, "(+1/0)": {"r²SCAN": -1.24, "HSE06": -1.5, "DD-PBE0": -1.98, "HISS": -1.71, "HSE06, relaxed": -1.51}}, "correlation_energy_U_there,_the_second_electron's_level_less_the_first's_eV": {"r²SCAN": -0.76, "HSE06": -0.78, "DD-PBE0": -0.72, "HISS": -0.54, "HSE06, relaxed": -0.76}, "notes": ["At charge +2, it settled further once its search was pooled with another in this cell.", "At charge +2, the film doesn't go back once the defect is undone, but in r²SCAN stays 0.10 eV over where it began.", "In r²SCAN and HSE06, the other charge is the stable one after that hop."], "note_on_the_runs": "A run of rough relaxations has up to four, with the time of all and the steps of the longest.", "run_times": ["rough r²SCAN relaxations of a search, in our DFT code, 44 runs (173 to 174 atoms): 63 to 2,546 s each on 4 vCPUs (AMD EPYC, AMD EPYC 9755, Intel Xeon).", "relaxations with a learned potential, and not DFT, 2 runs (173 atoms): 7 s each on one shared H100.", "r²SCAN relaxation and single point, in our DFT code, 7 runs (173 to 174 atoms): 242 to 665 s each on 8 vCPUs (AMD EPYC, AMD EPYC 9755, Intel Xeon).", "single points in HSE06, DD-PBE0, HISS, with the search for lower states, in our DFT code, 5 runs (173 to 174 atoms): 40 to 71 s each on one H100.", "HSE06 relaxation and single point, in our DFT code, 5 runs (173 to 174 atoms): 21 to 44 s each on one H100.", "the molecule O₂ in each method, in our DFT code (2 atoms): 44 s on one H200.", "r²SCAN force constants by finite differences, in our DFT code (174 atoms): 387 s on 8 vCPUs (Intel Xeon).", "single points in r²SCAN, HSE06, DD-PBE0, HISS, with the search for lower states, in our DFT code (174 atoms): 123 s on one H100.", "single points in HSE06, with the search for lower states, in our DFT code (174 atoms): 44 s on one H100."]}